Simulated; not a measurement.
{"formula": "CaGa2O4", "space_group": "P2_1/c", "property": "point defect", "of": {"defect": "interstitial Ga"}, "method": {"name": "HSE06 supercell at one k-point, with the atoms held where r²SCAN left them after a search in PBEsol, and corrected for its size", "program": "VASP 6.6.1, with our DFT code for the band gap and the permittivities, and pydefect 0.10.1 for the correction", "known_error": "This sort of defect wasn't checked systematically, but donors' levels deeper than 0.1 eV were 0.3 eV from measured ones on average, and anion vacancies' 0.5 eV."}, "notes": ["Charges from +3 to +1 were calculated, in a supercell of 112 atoms whose images lie 11.9 Å apart. There, at one mean-value k-point, away from Γ, VASP relaxed nine defect structures with PBEsol, and then, with r²SCAN, the best at each charge that the defect held. A relaxation stops, often at its first step in the second functional, once it is predicted to gain under 4 meV more in the first or 8 meV in the second, and that gain is counted. One that runs out of steps may have up to 50 meV left. The size correction (after Kumagai and Oba) uses a static permittivity of 9.2 to 11.5 by axis.", "Only its likeliest places were calculated, so a lower one may have been missed. Only the nearest neighbours are listed, so longer bonds may be left out.", "The remaining notes are on the crystal's structure and ground state.", "The gap in r²SCAN is typically 20 to 30% too narrow, by our tests."], "caution": "Some of these results are doubtful; see the notes after them.", "structure": {"cell": {"a": 7.967, "b": 8.807, "c": 10.588, "beta": 94.86}, "sites": [["Ca", "4e", -0.0009, 0.2127, 0.1297], ["Ca", "4e", 0.4615, 0.236, 0.1468], ["Ga", "4e", 0.1749, 0.554, 0.1392], ["Ga", "4e", 0.2356, 0.059, 0.3698], ["Ga", "4e", 0.2898, 0.6096, 0.6177], ["Ga", "4e", 0.3011, 0.0951, 0.8907], ["O", "4e", 0.029, 0.5285, 0.825], ["O", "4e", 0.1362, 0.7426, 0.0702], ["O", "4e", 0.2085, 0.0703, 0.044], ["O", "4e", 0.2317, 0.2454, 0.2856], ["O", "4e", 0.2753, 0.0848, 0.5411], ["O", "4e", 0.2752, 0.587, 0.303], ["O", "4e", 0.3723, 0.5633, 0.7819], ["O", "4e", 0.4871, 0.6639, 0.5525]], "relaxed_in": "r²SCAN", "starting_structure": "a measured one from the Crystallography Open Database"}, "values": {"host_band_gap_eV": 4.88, "stable_charges": null, "transition_levels": [{"charges": "+3/+1", "above_valence_band_eV": 2.99, "below_conduction_band_eV": 1.9}, {"charges": "+1/0", "above_valence_band_eV": null, "below_conduction_band_eV": null}]}, "ground_state": {"method": "r²SCAN", "program": "our DFT code", "energy_above_hull_meV_per_atom": 1, "magnetic_order": "none"}, "notes_on_the_results": {"notes": ["VASP then ran HSE06 on three of the defect's structures and on the perfect cell, with the atoms held. Those are the states that were stable in r²SCAN or might become so, and the hybrid hasn't tested any other charge. The valence-band top is the perfect cell's highest level, moved by r²SCAN's step from its k-point to the true top, and the gap of 4.9 eV is HSE06's by our DFT code.", "The study in r²SCAN has these doubts. No charge more negative than +1 was calculated. The defect may rearrange again to take more carriers, so which of those are stable isn't known. The hybrid ran only on its structures, so a level beside a charge of 0 isn't settled here either.", "As the Fermi level rises through the gap, the defect's charge seems to go from +3 to +1, then 0. (+3/+1) lies 2.99 eV above the valence-band top and 1.90 eV below the conduction-band bottom. It takes more than one electron at once (negative U), and there the charge +2 lies 0.16 eV higher. (+1/0) is shallow: no supercell had that charge, and a hydrogen-like model with a calculated band mass of 0.38 free-electron masses binds it by roughly 0.047 eV. No negative state was found to be stable in the gap.", "Counting from the valence-band top, the study from r²SCAN's energies, in the same gap, has (+3/+1) at 2.95 eV; (+1/0) shallow, about 0.047 eV from the conduction-band bottom by a hydrogen-like model. Not all of that study's levels are settled.", "At a charge of +3, it has 6 O at 1.94 to 2.30 Å, and 2 O atoms have moved 0.6 to 0.7 Å towards it. At a charge of +1, it has 3 O at 2.07 to 2.28 Å.", "No run was made at a charge of 0, so a deeper state there isn't ruled out. No run was made at a negative charge, since the search stops where PBEsol shows no level of the defect's own for more electrons, so such a state isn't ruled out. No search was made for a distortion that traps its electron on the host's atoms, and one so light is taken to stay free.", "HSE06 often makes so wide a gap too narrow, by a few tenths of an eV or, in the widest, by over 2 eV, so levels may lie further from one edge or both than is given, and one just inside the true gap may be missed.", "Another form of this crystal is 3 meV per atom lower, so this one may be unstable to a distortion that this supercell can't hold."]}, "run_times": {"this_property": ["Our DFT code, r²SCAN single point (56 atoms, 18 k-points): 14 s on 16 vCPUs (AMD EPYC).", "Our DFT code, HSE06 single point (56 atoms, 8 k-points): 2.6 min on 32 vCPUs (AMD EPYC).", "Our DFT code, r²SCAN single point with band energies (56 atoms, 36 k-points, bands at 4 k-points): 22 s on 16 vCPUs (AMD EPYC).", "Our DFT code, r²SCAN DFPT Γ-point phonons, permittivity and Born charges with their ground state (56 atoms, 18 k-points, further k-points of its own for the field's response): 12 min on 16 vCPUs (AMD EPYC).", "pydefect, finite-size charge corrections, 15 runs: 2 to 3 s each on 4 vCPUs (AMD EPYC), summing to 39 s.", "Its runs, timed or not, include those on the perfect crystal, and the semilocal search for the defect's structures."]}}